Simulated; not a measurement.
{"formula": "LaC2", "space_group": "I4/mmm", "property": "Bader charges", "method": {"name": "r²SCAN, with Bader's analysis of the density", "program": "our DFT code", "known_error": "In our tests on over 100 crystals, our DFT code's and VASP's mean charges of an element differed by 0.01 e in the median, and by about 0.3 e at most, in perchlorates, where our DFT code's match a calculation with all the electrons."}, "notes": ["A Bader charge is not an oxidation state: in a salt it's usually smaller, and in an alloy it also counts how the atoms share the space.", "Our own script averages the atoms' charges, and gives any maximum of the density on a bond between two like atoms of a non-metal or metalloid to those atoms.", "Electrons between the atoms, as in an electride, count as an atom's unless the density has a maximum there."], "values": {"mean_charges_e": {"La": 1.85, "C": -0.92}, "mean_basin_volumes_Å3": {"La": 20.7, "C": 15.4}}, "structure": {"cell": {"a": 3.953, "c": 6.577}, "sites": [["La", "2a", 0, 0, 0], ["C", "4e", 0, 0, 0.4022]], "relaxed_in": "r²SCAN", "starting_structure": "a measured one from the Crystallography Open Database"}, "ground_state": {"method": "r²SCAN", "program": "our DFT code", "energy_above_hull_meV_per_atom": 0, "magnetic_order": "none"}, "run_times": {"this_property": ["Our DFT code, r²SCAN single point with Bader charges (3 atoms, 4,000 k-points): 11 s on 4 vCPUs (AMD EPYC)."]}}